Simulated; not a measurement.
{"formula": "Na4P3", "space_group": "Cmcm", "property": "orbital make-up of the electronic states", "method": {"name": "r²SCAN, with Löwdin's projections of the states", "program": "our DFT code", "known_error": "In our tests on 61 crystals, our DFT code and VASP agreed within 0.05 eV on a centre and 1 point on a share nine times in ten, but another choice of orbitals often changes a share by 10 to 60% of itself, and typically moves a centre by 0.1 eV, or by 0.3 for an early metal's d and 0.7 for a metal's p."}, "notes": ["Our DFT code projects the states on free atoms' orbitals, made orthogonal by Löwdin's method, and our own script averages over energy, so counts and shares are approximate.", "A shell's centre is the mean energy of the middle 80% of its filled states, over all its element's atoms, and its marks are the means around their 10% and 90% points. Its count includes its share of the bonds, so a formally empty shell has one too.", "Energies are from the Fermi level, and states are counted down to −17 eV. A shell may have gaps between its marks, so its centre is a mean and needn't be a level. Weight in a distant band can pull a mark far out, and the centre too.", "Densities of states are of both spins, and are converged to about 5%, except beside narrow peaks and in dips. Those at the Fermi level are averaged over about 0.1 eV, so beside a steep edge they take in its tail.", "The rest of the states lies in shells that aren't named, such as most elements' outer s, or in no orbital, as between the atoms. Most metals' empty p shells aren't projected on, so their neighbours' counts and shares take in part of that weight."], "values": {"filled_shells": {"P 3p": {"electrons_per_atom": 4.1, "centre_eV": -2.71, "lower_mark_eV": -6.3, "upper_mark_eV": -0.8}}, "states_at_the_fermi_level_per_eV_per_atom": 0.14, "mean_states_per_eV_per_atom_in_ranges_from_the_fermi_level": {"−1.5 to 0 eV": 0.44, "−0.3 to 0 eV": 0.17, "0 to 0.3 eV": 0.13, "0 to 1.5 eV": 0.096}, "shares_at_the_fermi_level_percent": {"P 3p": 87, "the rest": 13}, "states_at_the_fermi_level_per_eV_per_atom_of_its_element": {"P 3p": 0.28}}, "structure": {"cell": {"a": 4.401, "b": 10.048, "c": 13.753}, "sites": [["Na", "4a", 0, 0, 0], ["Na", "4c", 0, 0.0116, 0.25], ["Na", "8f", 0, 0.3002, 0.1074], ["P", "4c", 0, 0.7165, 0.25], ["P", "8f", 0, 0.3973, 0.6159]], "relaxed_in": "r²SCAN", "starting_structure": "a calculated one from the Open Quantum Materials Database"}, "ground_state": {"method": "r²SCAN", "program": "our DFT code", "energy_above_hull_meV_per_atom": 3, "magnetic_order": "none"}, "notes_on_the_results": {"notes": ["Within 1.5 eV of the Fermi level the density of states, per eV and atom and averaged over about 0.1 eV, is highest (0.84) at −1.10 eV. It stays above half of that from −1.68 to −0.88 eV, which reaches beyond those 1.5 eV. Unaveraged, it is under 0.002, as in a gap or a very light band, from about +1.23 to +1.43 eV."]}, "run_times": {"this_property": ["Our DFT code, r²SCAN single point with density of states (14 atoms, 243 k-points, 1,280-point k-mesh for the density of states): 17 s on 16 vCPUs (AMD EPYC)."]}}